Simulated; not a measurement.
{"molecule": "MoO2Br2", "what": "How dibromodioxomolybdenum ionises, takes up an electron and breaks into ions, in the gas", "formula": "Br2MoO2", "about": "Each species is calculated as one molecule in vacuum, in its lowest form found. Molecules are chosen to fill series, and some have never been made.", "series": ["The ions of MO2Br2, in the gas", "The ions of MoO2X2, in the gas", "The ions of MoOₙBr2, in the gas", "The ions of MoO2Brₙ, in the gas", "Ions by the loss of O from MO2Br2, in the gas", "Ions by the loss of O from MoO2X2, in the gas", "Ions by the loss of O from MoO2Brₙ, in the gas", "Ions by the loss of Br from MO2Br2, in the gas", "Ions by the loss of X from MoO2X2, in the gas", "Ions by the loss of Br from MoOₙBr2, in the gas"], "method": {"program": "PySCF 2.15.1, with density fitting. Our own code converges most of its orbitals, by direct minimisation, moves the atoms, and does some of its sums in a faster order.", "structures": "Relaxed in ωB97X-D3(BJ) and def2-TZVP (def2-SVP on C and H past 12 atoms), with core potentials beyond Kr, and with diffuse s and p functions for an anion. Differences of its forces gave the harmonic vibrations. Hirshfeld's charges and spins rest on spherical, spin-restricted Hartree–Fock atoms in their ground configurations, with fractional fillings.", "search": "A neutral's shapes, conformers and spins were searched with the learned potential OrbMol-v2, and then with DFT. Each ion was relaxed in its likely spins, first in def2-SVP, from the neutral's structure, from forms that the potential proposed and, with up to 8 atoms, from stretched and bent ones. It's the lowest form that any start reached, even if its bonds changed. Other isomers weren't searched for, and may lie lower.", "energies": "Differences of single points on those structures, with all electrons and scalar relativity (X2C), in x2c-TZVPPall with diffuse s, p and d functions (on H, x2c-TZVPall with a diffuse s). Each electronic state is the lowest found in ωB97X-D3(BJ), and the other methods start from it. Open shells are unrestricted, and so is a singlet where that was found to lower it. The main method is ωB97M-V, whose VV10 term is added after convergence, and B2GP-PLYP is a double hybrid. Each species has the spin that is lowest in ωB97M-V, unless all three other functionals put another lower. PBE0, and r²SCAN more so, tend to spread a hole or an extra electron too widely, which makes such ions too stable. An anion counts only if it holds its electron, in ωB97M-V and at its own structure, since the energy of one that doesn't depends on the basis.", "CCSD(T)": "On BHandHLYP's determinant of the same state, in x2c-QZVPPall with diffuse s to f functions (on H, x2c-TZVPPall with diffuse s and p). The empty orbitals are cut to the natural ones with fillings over about 10⁻⁴, and MP2 adds the rest. The valence is correlated, with the outer core of groups 1 to 12 and the filled d shell of groups 13 and 14. It isn't extrapolated to a complete basis.", "shared_terms": "Every method's value includes the same spin–orbit shift, from two-component X2C with Boettger's screening, in a split-valence basis, with 30% exact and 70% non-collinear Slater exchange, whose spin part is scaled where a transition metal's spin would otherwise change. In tests that scaling itself lowered a state by up to 0.14 eV (2% of an ionisation energy), and which states had it isn't recorded. The shift can also miss much of a degenerate level's lowering, which matters most in small radicals of heavy metals. Adiabatic values and thresholds are for 0 K, with the same unscaled zero-point energies. Vertical ones have none. An affinity is positive where the anion lies below the neutral.", "neutrals_whose_search_was_refined_in_PBE0-D3(BJ)_in_dft": ["MoO2Br2", "MoOBr2", "MoO2Br"]}, "checks_against_measurements": ["On 24 measured vertical ionisation energies of transition metals' compounds (d⁰ and d¹⁰ halides and oxides, metallocenes and two carbonyls), ωB97M-V is off by a mean of 0.22 eV (2.3%), which passes the limit of 5% that was set beforehand, as do its trends. It had no case like this one, so this counts as unchecked.", "On 23 measured adiabatic ionisation energies of transition metals' compounds (small oxides, carbonyls, Cp compounds and three monofluorides), ωB97M-V is off by a mean of 0.22 eV (2.9%), which passes the limit of 5% that was set beforehand, as do its trends. It had no case like this one, so this counts as unchecked.", "On 36 measured adiabatic electron affinities of transition metals' compounds (mostly oxides and carbonyls, with only two halides), ωB97M-V is off by a mean of 0.20 eV (9.8%), which passes the limit of 12% that was set beforehand, as do its trends. It had no case like this one, so this counts as unchecked.", "On 14 measured vertical detachment energies (two thirds of them of metal halides' closed-shell anions), ωB97M-V is off by a mean of 0.13 eV (2.7%), but that is too few to judge. It gave no value for 1 more. Its mean signed error is -2.0%, and its largest is 0.22 eV. Its differences between related molecules are 17% off, and 5 of the 5 that are clearly not zero have the right sign. The other methods' mean errors are PBE0-D3(BJ) 11.1% on 14, r²SCAN-D4 15.0% on 14, B2GP-PLYP-D3(BJ) 5.4% on 14, CCSD(T) 1.2% on 14.", "On 16 measured thresholds of dissociative ionisation (of halomethanes, three hydrides and three carbonyls), ωB97M-V is off by a mean of 0.25 eV (2.1%), which passes the limit of 3% that was set beforehand, as do its trends. It had no case like this one, so this counts as unchecked.", "Vertical affinities and the other thresholds have no check of their own."], "check_of_the_search": "120 of these molecules, of up to 25 atoms, were drawn at random and calculated again from other starts, with twice the search. Of 63 main-group ones, 59 kept their ionisation energies and adiabatic affinity within 0.05 eV (about 0.5% of an ionisation energy), and in 1 a value changed by over 0.2 eV or only one search found the ion. Of 57 with a transition metal, 54 kept their ionisation energies and adiabatic affinity within 0.05 eV (about 0.5% of an ionisation energy), and in none a value changed by over 0.2 eV or only one search found the ion.", "check_in_a_second_code": "Psi4 1.11 repeated ωB97M-V's single points for 56 small molecules drawn at random, from its own first guess and with no search for the electronic state. Of 99 adiabatic ionisation energies and affinities, 88 agree within 0.02 eV (about 0.2% of an ionisation energy, or 1% of an affinity), and 9 differ by over 0.1 eV. In 8 of those Psi4's total energies are the higher, as they would be if it stopped in a higher state. The median difference is 0.3 meV. ", "doubts": ["Some of these results are doubtful; see the notes after them."], "ionisation": {"vertical_ionisation_energy": {"eV": {"ωB97M-V": 11.24, "PBE0-D3(BJ)": 11.01, "r²SCAN-D4": 10.9, "B2GP-PLYP-D3(BJ)": 11.09, "CCSD(T)": 11.17}, "agreement": "They agree on its sign, and span 0.34 eV (3% of ωB97M-V's).", "of_which_eV": {"spin–orbit": -0.12}}, "adiabatic_ionisation_energy": {"eV": {"ωB97M-V": 10.97, "PBE0-D3(BJ)": 10.89, "r²SCAN-D4": 10.9, "B2GP-PLYP-D3(BJ)": 10.94, "CCSD(T)": 11.03}, "agreement": "They agree on its sign, and span 0.14 eV (1% of ωB97M-V's).", "of_which_eV": {"zero-point": -0.01, "spin–orbit": -0.02}}, "the_ion's_relaxation_from_the_neutral's_structure_in_ωB97M-V_eV": -0.35, "the_orbital_that_is_emptied_in_ωB97M-V": {"percent_on": {"Br 4p": 95, "O 2p": 5}, "rms_radius_Å": 2.3, "without_that_electron_it_is_a": "doublet"}}, "attachment": {"vertical_electron_affinity": {"eV": {"ωB97M-V": 2.3, "PBE0-D3(BJ)": 2.11, "r²SCAN-D4": 1.84, "B2GP-PLYP-D3(BJ)": 1.77, "CCSD(T)": 2.0}, "agreement": "They agree on its sign, and span 0.53 eV (23% of ωB97M-V's).", "of_which_eV": {"spin–orbit": 0.0}}, "adiabatic_electron_affinity": {"eV": {"ωB97M-V": 2.9, "PBE0-D3(BJ)": 2.69, "r²SCAN-D4": 2.5, "B2GP-PLYP-D3(BJ)": 2.45, "CCSD(T)": 2.68}, "agreement": "They agree on its sign, and span 0.45 eV (16% of ωB97M-V's).", "of_which_eV": {"zero-point": 0.03, "spin–orbit": 0.0}}, "anion's_vertical_detachment_energy": {"eV": {"ωB97M-V": 3.35, "PBE0-D3(BJ)": 3.12, "r²SCAN-D4": 2.82, "B2GP-PLYP-D3(BJ)": 2.72, "CCSD(T)": 2.99}, "agreement": "They agree on its sign, and span 0.63 eV (19% of ωB97M-V's).", "of_which_eV": {"spin–orbit": -0.01}}, "the_ion's_relaxation_from_the_neutral's_structure_in_ωB97M-V_eV": -0.58, "the_extra_electron's_orbital_in_the_relaxed_anion_in_ωB97M-V": {"percent_on": {"Mo 4d": 59, "Br 4p": 18, "O 2p": 16, "beyond the free atoms' filled and partly filled shells": 5}, "rms_radius_Å": 1.7, "without_that_electron_it_is_a": "singlet"}}, "breaking": {"a_threshold_is": "The least energy that an electron has to bring, for two parts at rest in their lowest forms. An ion can appear later than that, since no barrier or rate of breaking is calculated, and attachment happens only at the molecule's resonances, which aren't calculated either. A negative threshold means that the step gives out energy. To break a bond into neutrals or an ion pair, an electron usually has to excite the molecule first, which can take several eV more than the energy given. Only the breaks that are listed were calculated, and another, such as one within a ligand or the loss of H2 or HX, may need less.", "breaks": [{"parts": [{"species": "MoOBr2", "name": "dibromooxomolybdenum", "spins": {"MoOBr2": "triplet", "MoOBr2⁺": "doublet", "MoOBr2⁻": "doublet"}, "in_ωB97M-V_eV": {"adiabatic ionisation energy": 9.14, "adiabatic electron affinity": 2.31}}, {"species": "O", "name": "oxygen atom", "spins": {"O": "triplet", "O⁺": "quartet", "O⁻": "doublet"}, "in_ωB97M-V_eV": {"adiabatic ionisation energy": 13.79, "adiabatic electron affinity": 1.47}}], "thresholds": [{"bond dissociation energy at 0 K": "MoO2Br2 → MoOBr2 + O", "eV": {"ωB97M-V": 5.71, "PBE0-D3(BJ)": 5.83, "r²SCAN-D4": 6.38, "B2GP-PLYP-D3(BJ)": 6.41, "CCSD(T)": 6.15}, "agreement": "They agree on its sign, and span 0.70 eV (12% of ωB97M-V's).", "of_which_eV": {"zero-point": -0.11, "spin–orbit": 0.0}}, {"dissociative ionisation": "e⁻ + MoO2Br2 → MoOBr2⁺ + O + 2 e⁻", "eV": {"ωB97M-V": 14.85, "PBE0-D3(BJ)": 14.79, "r²SCAN-D4": 15.1, "B2GP-PLYP-D3(BJ)": 15.13, "CCSD(T)": 15.1}, "agreement": "They agree on its sign, and span 0.34 eV (2% of ωB97M-V's).", "of_which_eV": {"zero-point": -0.1, "spin–orbit": -0.01}, "dissociation_energy_of_MoO2Br2⁺_into_these_in_ωB97M-V_eV": 3.88}, {"dissociative ionisation": "e⁻ + MoO2Br2 → MoOBr2 + O⁺ + 2 e⁻", "eV": {"ωB97M-V": 19.5, "PBE0-D3(BJ)": 19.66, "r²SCAN-D4": 20.07, "B2GP-PLYP-D3(BJ)": 20.06, "CCSD(T)": 19.65}, "agreement": "They agree on its sign, and span 0.57 eV (3% of ωB97M-V's).", "of_which_eV": {"zero-point": -0.11, "spin–orbit": 0.0}, "dissociation_energy_of_MoO2Br2⁺_into_these_in_ωB97M-V_eV": 8.52}, {"dissociative attachment": "e⁻ + MoO2Br2 → MoOBr2⁻ + O", "eV": {"ωB97M-V": 3.4, "PBE0-D3(BJ)": 3.78, "r²SCAN-D4": 4.41, "B2GP-PLYP-D3(BJ)": 4.28, "CCSD(T)": 3.91}, "agreement": "They agree on its sign, and span 1.01 eV (30% of ωB97M-V's).", "of_which_eV": {"zero-point": -0.12, "spin–orbit": -0.01}, "dissociation_energy_of_MoO2Br2⁻_into_these_in_ωB97M-V_eV": 6.31}, {"dissociative attachment": "e⁻ + MoO2Br2 → MoOBr2 + O⁻", "eV": {"ωB97M-V": 4.24, "PBE0-D3(BJ)": 4.46, "r²SCAN-D4": 4.89, "B2GP-PLYP-D3(BJ)": 5.04, "CCSD(T)": 4.75}, "agreement": "They agree on its sign, and span 0.80 eV (19% of ωB97M-V's).", "of_which_eV": {"zero-point": -0.11, "spin–orbit": 0.0}, "dissociation_energy_of_MoO2Br2⁻_into_these_in_ωB97M-V_eV": 7.14}, {"ion pair": "e⁻ + MoO2Br2 → MoOBr2⁺ + O⁻ + e⁻", "eV": {"ωB97M-V": 13.38, "PBE0-D3(BJ)": 13.42, "r²SCAN-D4": 13.61, "B2GP-PLYP-D3(BJ)": 13.75, "CCSD(T)": 13.7}, "agreement": "They agree on its sign, and span 0.37 eV (3% of ωB97M-V's).", "of_which_eV": {"zero-point": -0.1, "spin–orbit": -0.01}}]}, {"parts": [{"species": "MoO2Br", "name": "bromodioxomolybdenum", "spins": {"MoO2Br": "doublet", "MoO2Br⁺": "singlet", "MoO2Br⁻": "triplet"}, "in_ωB97M-V_eV": {"adiabatic ionisation energy": 9.31, "adiabatic electron affinity": 2.66}}, {"species": "Br", "name": "bromine atom", "spins": {"Br": "doublet", "Br⁺": "triplet", "Br⁻": "singlet"}, "in_ωB97M-V_eV": {"adiabatic ionisation energy": 11.71, "adiabatic electron affinity": 3.23}}], "thresholds": [{"bond dissociation energy at 0 K": "MoO2Br2 → MoO2Br + Br", "eV": {"ωB97M-V": 3.39, "PBE0-D3(BJ)": 3.61, "r²SCAN-D4": 3.79, "B2GP-PLYP-D3(BJ)": 3.82, "CCSD(T)": 3.57}, "agreement": "They agree on its sign, and span 0.43 eV (13% of ωB97M-V's).", "of_which_eV": {"zero-point": -0.05, "spin–orbit": -0.15}}, {"dissociative ionisation": "e⁻ + MoO2Br2 → MoO2Br⁺ + Br + 2 e⁻", "eV": {"ωB97M-V": 12.71, "PBE0-D3(BJ)": 12.81, "r²SCAN-D4": 12.87, "B2GP-PLYP-D3(BJ)": 12.73, "CCSD(T)": 12.73}, "agreement": "They agree on its sign, and span 0.16 eV (1% of ωB97M-V's).", "of_which_eV": {"zero-point": -0.03, "spin–orbit": -0.15}, "dissociation_energy_of_MoO2Br2⁺_into_these_in_ωB97M-V_eV": 1.73}, {"dissociative ionisation": "e⁻ + MoO2Br2 → MoO2Br + Br⁺ + 2 e⁻", "eV": {"ωB97M-V": 15.1, "PBE0-D3(BJ)": 15.36, "r²SCAN-D4": 15.6, "B2GP-PLYP-D3(BJ)": 15.49, "CCSD(T)": 15.25}, "agreement": "They agree on its sign, and span 0.50 eV (3% of ωB97M-V's).", "of_which_eV": {"zero-point": -0.05, "spin–orbit": -0.2}, "dissociation_energy_of_MoO2Br2⁺_into_these_in_ωB97M-V_eV": 4.13}, {"dissociative attachment": "e⁻ + MoO2Br2 → MoO2Br⁻ + Br", "eV": {"ωB97M-V": 0.74, "PBE0-D3(BJ)": 1.06, "r²SCAN-D4": 1.39, "B2GP-PLYP-D3(BJ)": 1.47, "CCSD(T)": 1.09}, "agreement": "They agree on its sign, and span 0.73 eV (99% of ωB97M-V's).", "of_which_eV": {"zero-point": -0.07, "spin–orbit": -0.15}, "dissociation_energy_of_MoO2Br2⁻_into_these_in_ωB97M-V_eV": 3.64}, {"dissociative attachment": "e⁻ + MoO2Br2 → MoO2Br + Br⁻", "eV": {"ωB97M-V": 0.16, "PBE0-D3(BJ)": 0.35, "r²SCAN-D4": 0.46, "B2GP-PLYP-D3(BJ)": 0.58, "CCSD(T)": 0.31}, "agreement": "They agree on its sign, and span 0.42 eV (262% of ωB97M-V's).", "of_which_eV": {"zero-point": -0.05, "spin–orbit": 0.01}, "dissociation_energy_of_MoO2Br2⁻_into_these_in_ωB97M-V_eV": 3.07}, {"ion pair": "e⁻ + MoO2Br2 → MoO2Br⁺ + Br⁻ + e⁻", "eV": {"ωB97M-V": 9.48, "PBE0-D3(BJ)": 9.55, "r²SCAN-D4": 9.54, "B2GP-PLYP-D3(BJ)": 9.49, "CCSD(T)": 9.47}, "agreement": "They agree on its sign, and span 0.08 eV (1% of ωB97M-V's).", "of_which_eV": {"zero-point": -0.03, "spin–orbit": 0.0}}]}], "notes": ["In ωB97M-V the lowest dissociative ionisation here is e⁻ + MoO2Br2 → MoO2Br⁺ + Br + 2 e⁻, at 12.71 eV. It's the lowest in the other methods too.", "In ωB97M-V the lowest dissociative attachment here is e⁻ + MoO2Br2 → MoO2Br + Br⁻, at 0.16 eV. It's the lowest in the other methods too."]}, "structures": [{"species": "MoO2Br2", "spin": "singlet", "in_ωB97X-D3(BJ)": {"parts": [{"part": "Mo", "count": 1, "Hirshfeld_charge_e": 0.83}, {"part": "O", "count": 2, "distances_Å": {"Mo–O": 1.656}, "Hirshfeld_charge_e": -0.29}, {"part": "Br", "count": 2, "distances_Å": {"Mo–Br": 2.385}, "Hirshfeld_charge_e": -0.12}], "angles_degrees": {"Br–Mo–Br": [111], "Br–Mo–O": [109, 110], "O–Mo–O": [107]}, "zero_point_energy_eV": 0.241, "harmonic_wavenumbers_cm⁻¹": "81 160 197 215 276 372 404 1069 1109", "atoms_Å": "Mo 0.000 0.000 0.000; O -0.208 1.246 -1.071; O -0.874 0.380 1.355; Br 2.307 -0.193 0.571; Br -0.837 -2.023 -0.947"}}, {"species": "MoO2Br2⁺", "spin": "doublet", "⟨S²⟩_in_ωB97M-V": 0.77, "starts_relaxed": {"by the learned potential": 22, "by DFT": 9}, "in_ωB97X-D3(BJ)": {"parts": [{"part": "Mo", "count": 1, "Hirshfeld_charge_e": 0.98, "Hirshfeld_spin": -0.03}, {"part": "O", "count": 2, "distances_Å": {"Mo–O": 1.639}, "Hirshfeld_charge_e": -0.2, "Hirshfeld_spin": 0.0}, {"part": "Br", "count": 2, "distances_Å": {"Mo–Br": 2.443}, "Hirshfeld_charge_e": 0.21, "Hirshfeld_spin": 0.52}], "angles_degrees": {"Br–Mo–Br": [77], "Br–Mo–O": [117, 118], "O–Mo–O": [108]}, "zero_point_energy_eV": 0.231, "harmonic_wavenumbers_cm⁻¹": "97 132 135 142 271 274 423 1107 1142", "atoms_Å": "Mo 0.000 0.000 0.000; O 0.219 0.777 -1.426; O -0.921 0.961 0.956; Br 1.946 -1.071 1.017; Br -0.556 -2.378 -0.075"}}, {"species": "MoO2Br2⁻", "spin": "doublet", "⟨S²⟩_in_ωB97M-V": 0.75, "starts_relaxed": {"by the learned potential": 22, "by DFT": 9}, "in_ωB97X-D3(BJ)": {"parts": [{"part": "Mo", "count": 1, "Hirshfeld_charge_e": 0.61, "Hirshfeld_spin": 0.78}, {"part": "O", "count": 2, "distances_Å": {"Mo–O": 1.697}, "Hirshfeld_charge_e": -0.45, "Hirshfeld_spin": 0.03}, {"part": "Br", "count": 2, "distances_Å": {"Mo–Br": 2.494}, "Hirshfeld_charge_e": -0.36, "Hirshfeld_spin": 0.08}], "angles_degrees": {"Br–Mo–Br": [96], "Br–Mo–O": [110, 111], "O–Mo–O": [117]}, "zero_point_energy_eV": 0.211, "harmonic_wavenumbers_cm⁻¹": "75 137 155 161 229 294 364 966 1030", "atoms_Å": "Mo 0.000 0.000 0.000; O -0.032 1.128 -1.267; O -0.910 0.377 1.382; Br 2.354 -0.538 0.627; Br -0.582 -2.277 -0.839"}}], "notes_on_the_results": {"doubts": ["ωB97M-V is 0.51 eV from CCSD(T) for e⁻ + MoO2Br2 → MoOBr2 + O⁻ (and over 0.35 eV for the anion's vertical detachment energy and 3 more thresholds), so the main value is unsure.", "CCSD(T) is unsure, since its triples move it by 0.92 eV for e⁻ + MoO2Br2 → MoOBr2 + O⁺ + 2 e⁻ (and over 0.6 eV for 3 more thresholds).", "The singlet of MoO2Br⁻ lies too close to its triplet to be sure of its spin."]}, "run_times": ["ωB97X-D3(BJ) relaxations of a neutral species, with its vibrations, and its single points in four functionals and with spin–orbit coupling, and its ions at that structure, its Hartree–Fock orbitals and its dipole in small fields, in PySCF (5 atoms): 452 s on 8 vCPUs (Intel Xeon).", "CCSD(T) in a quadruple-zeta basis, in PySCF, 18 runs (4 to 5 atoms): 106 to 1,696 s each on 16 vCPUs (AMD EPYC, Intel Xeon).", "search over the ions' shapes, conformers and spins, with the learned potential OrbMol-v2, 3 runs (4 to 5 atoms): 20 to 35 s each on 4 vCPUs (AMD EPYC, Intel Xeon).", "ωB97X-D3(BJ) relaxations of a cation, with its vibrations, and its single points in four functionals and with spin–orbit coupling, in PySCF (5 atoms): 937 s on 8 vCPUs (AMD EPYC).", "ωB97X-D3(BJ) relaxations of an anion, with its vibrations, and its single points in four functionals and with spin–orbit coupling, in PySCF (5 atoms): 1,343 s on 8 vCPUs (AMD EPYC).", "ωB97X-D3(BJ) relaxations of a neutral species, with its vibrations, and its single points in four functionals and with spin–orbit coupling, and its ions at that structure, its Hartree–Fock orbitals and its dipole in small fields, in PySCF, 4 runs (1 to 4 atoms): 18 to 1,110 s each on 4 vCPUs (AMD EPYC, Intel Xeon).", "ωB97X-D3(BJ) relaxations of a cation, with its vibrations, and its single points in four functionals and with spin–orbit coupling, in PySCF, 4 runs (1 to 4 atoms): 7 to 772 s each on 4 vCPUs (AMD EPYC, Intel Xeon).", "ωB97X-D3(BJ) relaxations of an anion, with its vibrations, and its single points in four functionals and with spin–orbit coupling, in PySCF, 4 runs (1 to 4 atoms): 10 to 1,823 s each on 4 vCPUs (AMD EPYC, Intel Xeon).", "CCSD(T) in a quadruple-zeta basis, in PySCF, 6 runs (1 atoms): 5 to 16 s each on 4 vCPUs (AMD EPYC)."]}